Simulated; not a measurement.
{"kind": "a ferroelectric domain wall's energy and its barrier to moving", "material": "Hf₀.₅Zr₀.₅O₂ (ordered, in planes that alternate along a)", "phase": "the polar orthorhombic phase (Pca2₁), with its long axis a, its polar and spacer layers of oxygen stacked along b, and its polar axis c. Its non-polar parent is taken as the cubic fluorite", "condition": "on its own relaxed lattice", "wall": "180° wall on (110), with the tetragonal pattern reversed and the polar layers in register", "domains": "B is A under the operation (a,b,−c) about a cation's site of the cubic fluorite. The tetragonal pattern is the oxygen columns' alternating shift along a.", "route": "As the wall moves, the threefold oxygens pass through the cations' plane, into the next tetrahedron along c.", "method": "Plane-wave PAW DFT at 0 K, with no applied field and no zero-point energy, in our DFT code, whose builds are named with the runs below. The main method is r²SCAN+rVV10, on whose forces the structures were relaxed. The periodic cell has 180 sites and two walls, and is 55 Å long. Its first two vectors are the single domain's, and its third was free. The two domains were joined at a plane and relaxed, from 1 start. The learned potential PET-MAD then relaxed 15 shaken or shifted copies of one wall, and DFT tried 2 of the other forms that it found. The step is a climbing elastic band of 7 images, on which one wall moves by 3.64 Å to its next like place, everywhere at once. PET-MAD relaxed 4 starting paths, and DFT 1 of them, with steps that the potential proposed. For those starts and steps, a rough term for long-range electric fields was added to the potential. All that was done again in r²SCAN and PBEsol, each from its own relaxed crystal. The values in LDA and HSE06 are single points on the main method's structures, stretched to each one's own lattice, which tend to agree better than separate relaxations would. Our DFT code's energies are on a 4×3×1 k-mesh through Γ, where the relaxations had it shifted, at a cutoff of 540 eV (510 in HSE06). Its search for lower electronic states was on for each of those points, which were closed shells, without spin. A real wall moves far more easily, by small nuclei and with the help of heat.", "numerical_checks": "In a few early wurtzites and PbTiO₃, VASP's wall energies and barriers on the same structures lay within 3% of these. In 19 walls a search three times as wide changed no energy by over 0.1%, and lowered no barrier by over 3.4 mJ/m² (7%). In short cells of 17 wurtzites and PbTiO₃ the RPA's wall energies lay 3 to 14% over r²SCAN's, and its barriers within 9%. In AgI, CuI and CuBr its energies were 25 to 290% higher, and its barriers up to 41%. In nine fluorites its energies lay within 3%, but for the Pbca wall's, which were about 10 mJ/m² (35 to 71%) lower, and its barriers were up to 54% higher. In longer cells GaN's values moved by under 1%, and the energy and barrier of PbTiO₃'s 90° wall by 1.5 and 11%.", "series": ["Domain walls in Hf₀.₅Zr₀.₅O₂ (ordered, in planes that alternate along a), on its own relaxed lattice, changing the wall", "The 180° wall on (110), with the tetragonal pattern reversed and the polar layers in register, moving so that the threefold oxygens pass through the cations' plane, into the next tetrahedron along c, in crystals of the fluorite family on their own lattices, changing the crystal"], "lab_check": "No measured wall energy, barrier or binding energy was found for HfO₂ or ZrO₂, so these values are unchecked. Of the first twelve 180° walls calculated in Hf₀.₅Zr₀.₅O₂, the main method's lowest is the one that is locally Pbca, which is the one that has been imaged (PMC8814215). That is a weak test, since earlier calculations agree. A preprint's line scans find more La at two of HfO₂'s walls than in the domains (arXiv:2603.15041), and our mark, set beforehand, was that La paired with a vacancy binds by over 0.05 eV at more than half of the walls. It does so at four of the six that were calculated, one of them by only 0.07 eV, and the other two give no binding, since the vacancy hops. That too is weak, as it tests only a sign, and our rule for telling a hop was settled after those runs.", "wall_energy_mJ_per_m2": {"r²SCAN+rVV10": 146.1, "r²SCAN": 161.1, "PBEsol": 145.5, "LDA": 144.3, "HSE06": 184.6}, "barrier_to_one_step_mJ_per_m2": {"r²SCAN+rVV10": 63.9, "r²SCAN": 65.6, "PBEsol": 64.2, "LDA": 67.8, "HSE06": 61.9}, "agreement": "The methods agree on the sign of the wall's energy, and span 22% of the largest value. The methods agree on the sign of the barrier, and span 9% of the largest value.", "frame": "The wall lies in the xy plane, with the domain A above it and B below, and a step moves it upwards, so that B grows. From the non-polar parent, A's cations are shifted against its anions towards +x, and B's towards −x, and at a 90° wall both towards +z as well. A row is a line of atoms along x.", "in_r²SCAN+rVV10": {"single_domain": {"lattice_Å": {"a": 5.251, "b": 5.039, "c": 5.063}, "change_of_polarisation_as_the_wall_passes_by_Berry_phases_µC_per_cm2": 134.2}, "expansion_across_the_wall_pm": -7, "offset_of_A's_cation_lattice_from_B's_along_x_and_y_pm": [4, 3], "rows_across_the_wall": {"columns": "element, height above the wall (Å), shift along x (Å) from the middle of its four cations in the cubic parent", "rows": ["O -8.2 0.577", "O -8.2 0.003", "O -6.4 0.003", "O -6.4 0.581", "O -4.5 0.596", "O -4.5 0.003", "O -2.7 -0.012", "O -2.7 0.640", "O -0.9 0.836", "O -0.9 0.016", "O 0.9 -0.016", "O 0.9 -0.836", "O 2.7 -0.640", "O 2.7 0.012", "O 4.5 -0.003", "O 4.5 -0.596", "O 6.4 -0.581", "O 6.4 -0.003", "O 8.2 -0.002", "O 8.2 -0.577"]}, "bonds_and_charges": {"about": "An ion's neighbours are the counter-ions within 1.27 times the mean of its three shortest bonds.", "in_a_domain": {"Hf": {"ions_by_number_of_neighbours": {"7": 2}, "shortest_mean_longest_bond_Å": [2.029, 2.144, 2.231], "least_and_most_Bader_charge": [2.73, 2.73]}, "Zr": {"ions_by_number_of_neighbours": {"7": 2}, "shortest_mean_longest_bond_Å": [2.036, 2.159, 2.252], "least_and_most_Bader_charge": [2.69, 2.69]}, "O": {"least_and_most_Bader_charge": [-1.36, -1.34]}}, "within_2.9_Å_of_the_wall": {"Zr": {"ions_by_number_of_neighbours": {"7": 4}, "shortest_mean_longest_bond_Å": [2.032, 2.164, 2.286], "least_and_most_Bader_charge": [2.68, 2.69]}, "Hf": {"ions_by_number_of_neighbours": {"7": 4}, "shortest_mean_longest_bond_Å": [2.02, 2.141, 2.23], "least_and_most_Bader_charge": [2.73, 2.73]}, "O": {"least_and_most_Bader_charge": [-1.36, -1.33]}}, "the_same_at_the_top_of_the_step": {"Zr": {"ions_by_number_of_neighbours": {"7": 3}, "shortest_mean_longest_bond_Å": [2.011, 2.165, 2.312], "least_and_most_Bader_charge": [2.68, 2.69]}, "Hf": {"ions_by_number_of_neighbours": {"6": 1, "7": 2}, "shortest_mean_longest_bond_Å": [1.993, 2.137, 2.271], "least_and_most_Bader_charge": [2.72, 2.73]}, "O": {"least_and_most_Bader_charge": [-1.36, -1.34]}}}, "step": {"wall's_area_in_the_cell_Å2": 36.8, "images'_energies_meV": [0, 24, 97, 141, 129, 147, 101, 46, 0], "share_of_the_step's_dipole_by_formal_charges": [0.0, 0.05, 0.16, 0.38, 0.45, 0.63, 0.79, 0.93, 1.0], "furthest_move": "O, by 1.11 Å", "order": "The cell's 2 moving rows go partly out of step."}}, "in_r²SCAN": {"lattice_Å": {"a": 5.266, "b": 5.051, "c": 5.078}, "change_of_polarisation_as_the_wall_passes_by_Berry_phases_µC_per_cm2": 137.1}, "in_PBEsol": {"lattice_Å": {"a": 5.242, "b": 5.034, "c": 5.056}, "change_of_polarisation_as_the_wall_passes_by_Berry_phases_µC_per_cm2": 133.9}, "band_edges": {"about": "On the k-mesh, with the potentials lined up in the middles of the domains.", "r²SCAN+rVV10": {"gap_of_a_single_domain_eV": 4.623, "gap_of_the_cell_with_walls_eV": 4.591, "shifts_of_its_valence_and_conduction_edges_eV": [-0.02, -0.05]}, "HSE06": {"gap_of_a_single_domain_eV": 5.75, "gap_of_the_cell_with_walls_eV": 5.716, "shifts_of_its_valence_and_conduction_edges_eV": [-0.02, -0.06]}}, "structure_in_r²SCAN+rVV10": {"about": "The atoms within 5.5 Å of the plane where the domains were joined, in Å.", "cell": [[5.063, 0.0, 0.0], [0.0, 7.278, 0.0], [0.0, -1.321, 54.4]], "atoms": ["Hf -0.023 3.546 -4.329", "Zr -0.013 7.311 -4.456", "O -0.668 5.513 -3.779", "O 1.809 4.612 -4.680", "O 1.248 1.893 -4.627", "O 3.782 1.757 -4.715", "Zr 2.484 5.194 -2.757", "Hf 2.519 1.692 -2.908", "O 1.200 3.419 -2.465", "O 3.735 3.388 -2.652", "O -0.621 7.982 -2.521", "O 1.893 7.033 -3.441", "Hf 0.056 0.064 -0.717", "Zr -0.127 3.854 -0.837", "O -0.320 1.987 -0.059", "O 2.011 1.084 -1.050", "O 1.233 5.632 -1.115", "O 3.772 5.665 -1.010", "Zr 2.654 1.724 0.832", "Hf 2.471 5.514 0.712", "O 1.294 -0.054 1.110", "O 3.817 -0.087 1.005", "O 0.516 4.494 1.044", "O 2.847 3.591 0.053", "Hf 0.008 3.887 2.902", "Zr 0.043 0.385 2.752", "O 0.634 5.824 3.436", "O 3.148 4.874 2.515", "O 1.327 2.159 2.459", "O 3.855 2.190 2.647", "Zr 2.540 5.545 4.451", "Hf 2.550 2.033 4.323", "O 1.279 3.686 4.622", "O 3.807 3.822 4.710", "O 0.718 0.966 4.675", "O 3.195 0.065 3.773"]}, "run_times": ["r²SCAN+rVV10 relaxation of the unit cell in our DFT code, with starts or steps proposed by the learned potential PET-MAD, and its Berry phases (12 atoms): 67 s on 8 vCPUs (AMD EPYC).", "r²SCAN+rVV10 relaxations and elastic bands of a clean wall in our DFT code, with starts or steps proposed by the learned potential PET-MAD and a rough term for long-range fields (180 atoms): 4,407 s on 16 vCPUs (AMD EPYC).", "r²SCAN+rVV10 single points in our DFT code, with a search for lower electronic states (180 atoms): 948 s on 16 vCPUs (AMD EPYC).", "LDA relaxation of the unit cell in our DFT code, with starts or steps proposed by the learned potential PET-MAD, and its Berry phases (12 atoms): 161 s on 8 vCPUs (Intel Xeon).", "LDA single points in our DFT code, with a search for lower electronic states (180 atoms): 573 s on 16 vCPUs (Intel Xeon).", "HSE06 relaxation of the unit cell in our DFT code, with starts or steps proposed by the learned potential PET-MAD (12 atoms): 289 s on 8 vCPUs (Intel Xeon).", "HSE06 single points in our DFT code, with a search for lower electronic states (180 atoms): 12,355 s on 60 vCPUs (Intel Xeon).", "r²SCAN relaxation of the unit cell in our DFT code, with starts or steps proposed by the learned potential PET-MAD, and its Berry phases (12 atoms): 382 s on 8 vCPUs (Intel Xeon).", "r²SCAN relaxations and elastic bands of a clean wall in our DFT code, with starts or steps proposed by the learned potential PET-MAD and a rough term for long-range fields (180 atoms): 3,701 s on 16 vCPUs (AMD EPYC).", "r²SCAN single points in our DFT code, with a search for lower electronic states (180 atoms): 1,791 s on 16 vCPUs (Intel Xeon).", "PBEsol relaxation of the unit cell in our DFT code, with starts or steps proposed by the learned potential PET-MAD, and its Berry phases (12 atoms): 91 s on 8 vCPUs (AMD EPYC).", "PBEsol relaxations and elastic bands of a clean wall in our DFT code, with starts or steps proposed by the learned potential PET-MAD and a rough term for long-range fields (180 atoms): 3,604 s on 16 vCPUs (AMD EPYC).", "PBEsol single points in our DFT code, with a search for lower electronic states (180 atoms): 361 s on 16 vCPUs (AMD EPYC)."]}